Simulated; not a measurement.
{"material": "amorphous Al₅₇Si₂₆B₁₀Y₇ oxide", "family": "silicate glasses and oxynitrides", "design": {"base": "Al", "second": "Si", "second_percent": 26, "third": "Y", "third_percent": 7, "fourth": "B", "fourth_percent": 10, "nitrogen": 0}, "nominal_atomic_percent": {"Al": 21.67, "B": 3.8, "O": 61.98, "Si": 9.89, "Y": 2.66}, "method": "One cell of this glass, which learned potentials quenched from the melt and DFT then relaxed. One cell's values scatter about the glass's. Springs kept the hot anions from pairing. So fast a quench leaves more disorder than a real glass has, and the composition may really crystallise or unmix. VASP then calculated the cells in r²SCAN+rVV10 at one k-point, without spin. A cell counts as relaxed if no force is over 0.15 eV/Å. A learned potential proposes how the ions follow a strain or a field, and directions in which it slides are pinned. That can leave one cell's modulus a fifth too high. The moduli are Voigt's averages, an upper bound. Neighbours are counted within 1.32 times the cation's usual distance to its three nearest anions, and their means are over the cations. The mean bond length averages each kind of bond's median. The formation energy is from the elements' crystals and molecules, whose runs had their own cutoff and k-meshes, with no correction. The electrons' responses are plain r²SCAN's. The spectrum is of independent electrons on a finer mesh, with the empty bands raised by HSE06's shift. Tauc's line is fitted where α is 30,000 to 200,000 per cm, and no gap is given where it ends well below the cells' lowest transitions. The index is at 633 nm, from ε∞ in a finite field, with that spectrum's dispersion.", "check_against_measurements": {"summary": "Against measurements on dense films and bulk glasses of oxides and oxynitrides, this method's mean error, and its root-mean-square error in a change, were: density 1% low and 5% (45 cases); Young's modulus 18% low and 21% (29 cases); index 1% high and 3% (34 cases); dielectric constant κ 3% low and 37% (76 cases); Tauc gap 13% low and 23% (31 cases, and 1 with no value). Over amorphous materials of all sorts, they were 1% high and 2% for 50 bond lengths, and 1% high and 13% for 53 coordination numbers. No formation energy or thermal conductivity was compared.", "properties": {"density": {"bar": "met", "least_change_taken_as_resolved": "12%"}, "Young's modulus": {"bar": "missed, with an error in a change of 21% (23% among films), against a bar of 11% and 64% for predicting no change", "least_change_taken_as_resolved": "26%"}, "refractive index": {"bar": "missed, with an error in a change of 4.1% among films, against a bar of 3.5% and 19% for predicting no change", "least_change_taken_as_resolved": "7%"}, "dielectric constant κ": {"bar": "missed, with an error in a change of 37% (45% among films), against a bar of 15% and 90% for predicting no change", "least_change_taken_as_resolved": "57%"}, "Tauc gap": {"bar": "missed, with an error in a change of 23%, against a bar of 9% and 39% for predicting no change", "least_change_taken_as_resolved": "26%"}, "mean bond length": {"bar": "missed, with an error in a change of 2.7% among films, against a bar of 2% and 22% for predicting no change", "least_change_taken_as_resolved": "4%"}, "mean coordination number": {"bar": "missed, with an error in a change of 13% (15% among films), against a bar of 10% and 69% for predicting no change", "least_change_taken_as_resolved": "17%"}}}, "atoms_in_the_cell": {"Al": 21, "B": 4, "O": 62, "Si": 10, "Y": 3}, "density_g_per_cm3": 3.066, "youngs_modulus_gpa": 109.664, "mean_coordination": 4.263, "mean_bond_length_angstrom": 1.778, "formation_energy_ev_per_atom": -3.119, "bulk_modulus_gpa": 93.978, "shear_modulus_gpa": 42.0, "failures": [], "structure_from_the_learned_potential": {"cubic_cell_side_angstrom": 10.535, "positions_angstrom": {"Al": [[9.416, 7.471, 2.479], [9.749, 1.41, 0.817], [9.91, 1.572, 3.528], [1.506, 2.797, 1.374], [4.329, 7.549, 4.918], [4.687, 4.202, 10.084], [4.356, 2.386, 2.232], [1.29, 5.945, 1.09], [7.1, 7.579, 6.237], [7.649, 9.897, 4.208], [5.973, 7.981, 2.089], [0.336, 9.168, 10.286], [3.177, 10.326, 4.187], [2.25, 0.852, 6.978], [3.266, 6.487, 8.916], [3.589, 2.667, 5.314], [6.582, 6.269, 8.828], [7.144, 0.56, 1.857], [0.037, 9.171, 4.662], [7.344, 3.313, 8.342], [5.969, 4.901, 6.072]], "B": [[2.846, 9.15, 8.559], [6.99, 5.83, 1.793], [3.41, 0.36, 1.389], [2.539, 3.142, 8.329]], "O": [[3.992, 0.494, 2.783], [3.063, 2.369, 7.292], [4.434, 0.27, 0.372], [8.674, 0.212, 7.184], [9.016, 3.161, 8.672], [5.915, 9.983, 8.762], [4.921, 5.796, 9.312], [3.84, 3.289, 3.644], [1.908, 3.888, 5.488], [0.288, 2.837, 0.039], [7.468, 4.55, 1.736], [4.286, 4.276, 6.057], [2.295, 6.223, 10.281], [6.354, 3.433, 9.935], [2.595, 5.755, 7.46], [4.571, 3.896, 1.242], [7.567, 1.122, 4.716], [1.734, 9.151, 9.317], [4.709, 7.602, 3.255], [2.495, 9.789, 1.349], [0.204, 8.693, 1.548], [9.678, 7.967, 9.616], [7.095, 10.469, 0.239], [6.783, 4.878, 7.655], [5.614, 6.649, 5.823], [8.276, 6.6, 5.511], [3.256, 10.282, 7.83], [6.823, 9.166, 5.593], [3.969, 9.216, 5.311], [10.092, 2.531, 6.359], [6.772, 2.128, 7.177], [5.096, 1.599, 5.411], [10.263, 3.214, 3.992], [1.805, 4.451, 1.837], [1.641, 9.316, 3.748], [2.579, 1.075, 5.228], [10.043, 6.328, 1.07], [0.475, 1.57, 2.134], [10.331, 5.278, 9.355], [8.306, 2.359, 0.609], [1.183, 3.347, 8.258], [10.245, 6.548, 3.692], [2.932, 1.782, 1.23], [6.619, 9.644, 2.773], [7.684, 7.017, 2.185], [6.755, 3.722, 5.057], [2.133, 7.13, 2.193], [9.858, 0.052, 10.238], [5.571, 8.404, 0.428], [7.857, 6.065, 10.001], [3.311, 3.538, 9.329], [3.087, 6.253, 4.856], [10.195, 0.391, 4.933], [8.763, 0.761, 2.457], [5.699, 6.132, 1.62], [6.169, 2.089, 1.909], [10.353, 5.175, 5.95], [3.678, 8.098, 8.407], [0.677, 0.371, 7.327], [9.093, 8.894, 3.706], [0.033, 7.933, 5.867], [7.13, 7.707, 7.976]], "Si": [[0.214, 3.706, 5.431], [9.417, 6.404, 10.069], [6.644, 2.188, 5.53], [7.017, 3.2, 0.947], [5.602, 9.875, 10.344], [1.717, 8.684, 2.199], [9.864, 6.575, 5.267], [2.875, 5.163, 6.04], [10.433, 3.659, 9.194], [9.941, 0.925, 6.548]], "Y": [[3.775, 5.451, 2.645], [8.187, 9.633, 8.92], [5.268, 10.334, 6.791]]}}, "structure_relaxed_by_dft": {"cubic_cell_side_angstrom": 10.52, "positions_angstrom": {"Al": [[9.411, 7.471, 2.48], [9.736, 1.402, 0.818], [9.92, 1.568, 3.516], [1.513, 2.787, 1.352], [4.31, 7.55, 4.914], [4.681, 4.187, 10.076], [4.353, 2.375, 2.243], [1.287, 5.93, 1.098], [7.087, 7.563, 6.228], [7.64, 9.879, 4.205], [5.964, 7.971, 2.092], [0.337, 9.151, 10.264], [3.17, 10.311, 4.183], [2.249, 0.851, 6.965], [3.257, 6.473, 8.91], [3.57, 2.67, 5.309], [6.561, 6.262, 8.83], [7.144, 0.557, 1.855], [0.043, 9.17, 4.657], [7.321, 3.307, 8.331], [5.954, 4.899, 6.063]], "B": [[2.849, 9.13, 8.544], [6.994, 5.823, 1.798], [3.411, 0.356, 1.374], [2.543, 3.133, 8.315]], "O": [[3.984, 0.498, 2.781], [3.07, 2.369, 7.267], [4.437, 0.248, 0.363], [8.653, 0.217, 7.161], [8.994, 3.142, 8.65], [5.919, 9.971, 8.742], [4.906, 5.78, 9.31], [3.82, 3.288, 3.641], [1.901, 3.883, 5.479], [0.285, 2.826, 0.031], [7.473, 4.541, 1.739], [4.275, 4.28, 6.045], [2.286, 6.199, 10.273], [6.345, 3.422, 9.92], [2.581, 5.731, 7.466], [4.583, 3.883, 1.249], [7.544, 1.114, 4.708], [1.732, 9.121, 9.297], [4.681, 7.625, 3.25], [2.49, 9.769, 1.336], [0.199, 8.677, 1.542], [9.663, 7.947, 9.605], [7.1, 10.445, 0.243], [6.763, 4.876, 7.65], [5.597, 6.643, 5.806], [8.262, 6.589, 5.493], [3.26, 10.274, 7.828], [6.813, 9.148, 5.584], [3.951, 9.213, 5.319], [10.061, 2.546, 6.349], [6.741, 2.13, 7.163], [5.077, 1.61, 5.382], [10.234, 3.22, 3.976], [1.799, 4.436, 1.836], [1.637, 9.304, 3.742], [2.561, 1.077, 5.215], [10.032, 6.308, 1.073], [0.494, 1.562, 2.123], [10.3, 5.266, 9.325], [8.293, 2.349, 0.607], [1.185, 3.345, 8.238], [10.254, 6.556, 3.693], [2.941, 1.779, 1.208], [6.616, 9.627, 2.766], [7.688, 7.023, 2.175], [6.751, 3.73, 5.047], [2.124, 7.113, 2.199], [9.849, 0.05, 10.216], [5.592, 8.369, 0.416], [7.831, 6.052, 10.007], [3.313, 3.514, 9.324], [3.065, 6.259, 4.855], [10.195, 0.404, 4.928], [8.765, 0.763, 2.451], [5.695, 6.123, 1.655], [6.161, 2.076, 1.913], [10.349, 5.18, 5.949], [3.687, 8.078, 8.393], [0.673, 0.402, 7.337], [9.086, 8.888, 3.702], [0.023, 7.942, 5.877], [7.119, 7.687, 7.965]], "Si": [[0.207, 3.711, 5.415], [9.397, 6.388, 10.06], [6.628, 2.193, 5.51], [7.005, 3.193, 0.953], [5.61, 9.846, 10.324], [1.717, 8.669, 2.194], [9.855, 6.578, 5.265], [2.861, 5.164, 6.035], [10.414, 3.645, 9.169], [9.924, 0.939, 6.539]], "Y": [[3.764, 5.438, 2.65], [8.184, 9.618, 8.897], [5.272, 10.337, 6.779]]}}, "run_times": ["melt and quench on the learned potential PET-MAD-S 1.6 (with VASP's single points, to correct its pressure), 6 runs (97 to 100 atoms): 3,266 to 5,805 s each on 4 vCPUs (AMD EPYC, Intel Xeon).", "r²SCAN+rVV10 relaxation in VASP, 6 runs (97 to 100 atoms): 222 to 500 s each on 16 vCPUs (AMD EPYC, Intel Xeon).", "r²SCAN response to a field in VASP, 4 runs (97 to 100 atoms): 670 to 1,412 s each on 16 vCPUs (AMD EPYC, Intel Xeon).", "r²SCAN+rVV10 force constants in VASP, 4 runs (97 to 100 atoms): 441 to 550 s each on 16 vCPUs (AMD EPYC, Intel Xeon).", "r²SCAN+rVV10 elastic constants in VASP, 6 runs (97 to 100 atoms): 521 to 1,017 s each on 16 vCPUs (AMD EPYC, Intel Xeon).", "HSE06 levels in VASP, 4 runs (97 to 100 atoms): 189 to 1,157 s each on 16 vCPUs (AMD EPYC, Intel Xeon).", "r²SCAN optical spectrum in VASP, 4 runs (97 to 100 atoms): 539 to 848 s each on 16 vCPUs (AMD EPYC, Intel Xeon)."]}